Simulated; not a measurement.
{"formula": "Pb(AsF6)F", "space_group": "P-1", "property": "electric field gradients and quadrupole couplings", "method": {"name": "r²SCAN+rVV10", "program": "dft", "known_error": "In our tests on 74 crystals, 83 quadrupole couplings of various elements lay typically 10% from the measured ones, and within 25% four times in five, though small ones can be far off."}, "notes": ["The gradients are for atoms at rest. Vzz is the tensor's principal value of largest size. A coupling is the size of eQVzz/h, for the isotope's tabulated quadrupole moment Q (Stone, IAEA, INDC(NDS)-0833, 2021). A site's number counts its element's sites in the structure's order.", "Spin–orbit coupling is left out, which can move the gradients at and beside Pb. In our tests it moved some heavy elements' by next to nothing, and Bi's in Bi₂Se₃ by over half.", "We haven't compared a gradient at Pb with measurement, so the known error doesn't cover it.", "The remaining notes are on the crystal's structure and ground state.", "Without spin–orbit coupling, the gap in r²SCAN+rVV10 of a halide of Tl or Pb is typically about 10% too narrow.", "With spin–orbit coupling a gap in r²SCAN+rVV10 is usually too narrow, so it needn't be nearer the real one than the gap without."], "structure": {"cell": {"a": 4.608, "b": 7.194, "c": 7.355, "alpha": 106.36, "beta": 101.82, "gamma": 90.48}, "sites": [["Pb", "2i", 0.1753, 0.3466, 0.2914], ["As", "2i", 0.3508, 0.1868, 0.7858], ["F", "2i", 0.0702, 0.063, 0.8395], ["F", "2i", 0.1261, 0.185, 0.563], ["F", "2i", 0.2106, 0.4062, 0.8941], ["F", "2i", 0.2807, 0.5753, 0.5892], ["F", "2i", 0.3684, 0.6877, 0.2668], ["F", "2i", 0.4266, 0.8002, 0.9886], ["F", "2i", 0.4831, 0.9678, 0.6798]], "relaxed_in": "r²SCAN+rVV10", "starting_structure": "a measured one from the Crystallography Open Database"}, "values": {"sites": {"Pb": {"Vzz_1e21_V_per_m2": 27.3, "asymmetry": 0.78}, "As": {"Vzz_1e21_V_per_m2": 0.8, "asymmetry": 0.31, "Vzz_axis": "at 86° to its shortest bond (to F)", "isotope": "75As", "quadrupole_coupling_size_MHz": 6.02, "highest_NQR_line_MHz": 3.06}, "F1": {"Vzz_1e21_V_per_m2": 19.8, "asymmetry": 0.11}, "F2": {"Vzz_1e21_V_per_m2": 19.9, "asymmetry": 0.1}, "F3": {"Vzz_1e21_V_per_m2": 19.2, "asymmetry": 0.14}, "F4": {"Vzz_1e21_V_per_m2": -6.27, "asymmetry": 0.12}, "F5": {"Vzz_1e21_V_per_m2": 20.3, "asymmetry": 0.05}, "F6": {"Vzz_1e21_V_per_m2": 19.5, "asymmetry": 0.1}, "F7": {"Vzz_1e21_V_per_m2": 20.9, "asymmetry": 0.05}}}, "ground_state": {"method": "r²SCAN+rVV10", "program": "dft", "energy_above_hull_meV_per_atom": 0, "magnetic_order": "none"}, "notes_on_the_results": {"notes": ["By Löwdin's projections, As's p orbital along the axis of Vzz holds 0.56 electrons, and the two across it 0.57 each on average. These counts move charge from anions to cations, so they compare only between sites with like neighbours, and to about 0.03 electron. In our tests an imbalance of under 0.2 electron followed the gradient poorly."]}, "run_times": {"this_property": ["r²SCAN+rVV10 single point with electric field gradients (18 atoms, 200 k-points): 12 s on 16 vCPUs (AMD EPYC).", "r²SCAN+rVV10 single point (18 atoms, 200 k-points): 19 s on 16 vCPUs (AMD EPYC).", "Together these used 8.3 vCPU-minutes."]}}